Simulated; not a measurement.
{"formula": "La3Rh3Zn", "space_group": "Cmcm", "property": "optical response and colour of a metal", "method": {"name": "r²SCAN", "program": "dft", "known_error": "In our tests on 21 metals, its reflectance near 633 nm missed the measured one by 4 percentage points in the median, but by 19 to 28 in copper, TiN and AuAl₂, and in an earlier test by 38 in VN."}, "notes": ["The spectrum is that of independent particles, without local fields or spin–orbit coupling. The free electrons' damping isn't calculated, but taken as 0.1 eV. The transitions between bands are smeared by 0.1 eV, and their lifetimes, which would smooth peaks and dips, are left out.", "A reflectance is a flat surface's at normal incidence, and the colour is that of its mirror reflection in daylight. They and ε are means over polarisations. The film is free-standing and has that mean ε, and the sunlight is AM1.5G. The sphere is far smaller than the wavelength, and a value for a range is a mean over photon energy.", "r²SCAN misplaces the f levels of La, so the transitions from or to them are unreliable.", "The lowest plasmon is taken as the first energy at which ε₁ rises through zero with an ε₂ under 2, or under 5 if that zero is sharp. The strongest peak of energy loss can lie far higher. Over 8 eV ε₁ often grazes zero, so the plasmon can be many eV wide, and another zero could have counted. Its energy hasn't been tested against measurement."], "structure": {"cell": {"a": 4.158, "b": 11.096, "c": 13.651}, "sites": [["La", "4c", 0, 0.0365, 0.25], ["La", "8f", 0, 0.3041, 0.1054], ["Rh", "4c", 0, 0.7605, 0.25], ["Rh", "8f", 0, 0.4144, 0.5857], ["Zn", "4a", 0, 0, 0]], "relaxed_in": "r²SCAN", "starting_structure": "a calculated one from the Alexandria database"}, "values": {"unscreened_plasma_energy_of_free_electrons_eV": 2.52, "least_unscreened_plasma_energy_over_polarisations_eV": 1.94, "polarisation_of_plasmon_and_onset": "along a", "lowest_plasmon_eV": 11.19, "interband_onset_eV": null, "reflectance_percent": {"450 nm": 51, "550 nm": 51, "633 nm": 54, "650 nm": 54}, "permittivity_at_633_nm": {"ε1": 2.0, "ε2": 23}, "interband_ε2": {"0.5 eV": 72, "0.75 eV": 47, "1 eV": 37, "1.25 eV": 26, "1.5 eV": 23, "2 eV": 22, "3 eV": 16, "5 eV": 7.5}, "colour_CIELAB": {"L*": 77, "a*": 2, "b*": 2, "C*": 3}, "sunlight_absorbed_by_an_opaque_piece_percent": 44, "daylight_through_a_10_nm_film_percent": 23, "width_of_hyperbolic_range_eV": 0.0, "absorption_of_a_small_sphere_in_water_um2_per_um3": {"400 to 700 nm": 14, "700 to 1350 nm": 5.3}, "mean_interband_ε2_from_800_to_2500_nm": 38}, "ground_state": {"method": "r²SCAN", "program": "dft", "energy_above_hull_meV_per_atom": 37, "magnetic_order": "none"}, "notes_on_the_results": {"notes": ["The free electrons' plasma energy is 2.52 eV (3.2 along a, 2.2 along b and 1.9 along c). The plasmon is given for light polarised along a, where the crystal conducts best. That polarisation's ε₁ first rises through zero at 1.48 eV, but with an ε₂ of 23 that is too damped to count as a plasmon. The lowest zero that is sharp, or has little loss, is the plasmon at 11.19 eV.", "For light polarised along a, the ε₂ of the transitions between bands is already over 1 at 0.3 eV, the lowest energy that is looked at, so no onset is given. A clear window, in which it stays under 1 just above the plasmon, is looked for only where the plasmon lies under 5 eV.", "At 633 nm, by axis, ε is −1.7 + 21i along a, 4.3 + 22i along b and 3.5 + 25i along c. Depending on the polarisation, it reflects 56% along a, 52% along b and 55% along c, a contrast of 4 points.", "The absorption of a small sphere of it in water has no strong, clear peak between 0.5 and 5 eV, but rises to 70 μm² per μm³ by 5 eV. The sphere's plasmon needs ε₁ near −3.5 and a small ε₂.", "From 1.57 eV to 2.38 eV, ε₁ is negative for one polarisation and positive for another, and that is the widest of several such stretches. But to count as hyperbolic it has to be larger in size than ε₂ in both, and no such range is 0.05 eV wide. Within that stretch it comes nearest at 2.00 eV, where ε is −2.0 + 20i along a, 3.4 + 22i along b and 2.7 + 24i along c."]}, "run_times": {"this_property": ["r²SCAN single point with independent-particle optics (14 atoms, 192 k-points, 289 bands, k·p interpolation between the k-points): 8.4 min on 4 vCPUs (AMD EPYC)."]}}